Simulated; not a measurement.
{"formula": "LiUO2(BO3)", "space_group": "P2_1/c", "property": "elastic stiffness", "method": {"name": "r²SCAN, from the stresses under strains of about 1% with the atoms relaxed, at 0 K", "program": "dft", "known_error": "In our tests of r²SCAN on semiconductors and insulators without moments, the bulk modulus was typically 6% from the measured one (167 crystals), and the shear modulus 4%, mostly too high (57)."}, "notes": ["The constants are the independent ones, in Voigt's notation, with x along a and y in the plane of a and b.", "The first three moduli are a polycrystal's, as Hill's means of Reuss's and Voigt's bounds, and they give the sound speeds and the Debye temperature. The hydrostatic bulk modulus is a single crystal's, in the limit of zero pressure. The minimum conductivity is Cahill's estimate of what vibrations alone would carry in the same solid fully disordered, at high temperature, and isn't the crystal's.", "An elastically stable crystal can still have unstable vibrations.", "The values leave out spin–orbit coupling.", "The remaining notes are on the crystal's structure and ground state.", "Where empty 5f levels set the gap, that in r²SCAN can be far narrower than a hybrid functional's, and we haven't tested it against measurement.", "With spin–orbit coupling a gap in r²SCAN is usually too narrow, so it needn't be nearer the real one than the gap without."], "caution": "Some of these results are doubtful; see the notes after them.", "values": {"bulk_modulus_GPa": 68.5, "shear_modulus_GPa": 34.7, "young_modulus_GPa": 89.0, "poisson_ratio": 0.28, "elastically_stable": true, "elastic_constants_GPa": {"C11": 74.1, "C12": 45.5, "C13": 41.5, "C22": 121, "C23": 38.7, "C33": 219, "C44": 43.6, "C55": 27.1, "C66": 34.5, "C15": 4.1, "C25": 4.0, "C35": -38.0, "C46": -0.5}, "density_g_per_cm3": 5.52, "hydrostatic_bulk_modulus_GPa": 62.9, "bulk_modulus_bounds_GPa": [62.9, 74.0], "shear_modulus_bounds_GPa": [29.1, 40.3], "universal_anisotropy_index": 2.1, "bulk_over_shear_modulus": 1.97, "young_moduli_along_x_y_z_GPa": [50.4, 91.3, 133], "linear_compressibilities_along_x_y_z_per_TPa": [9.87, 3.82, 2.2], "longitudinal_sound_speed_km_per_s": 4.56, "transverse_sound_speed_km_per_s": 2.51, "mean_sound_speed_km_per_s": 2.79, "debye_temperature_K": 357, "minimum_lattice_thermal_conductivity_W_per_m_K": 0.98}, "structure": {"cell": {"a": 5.778, "b": 10.586, "c": 6.848, "beta": 105.25}, "sites": [["Li", "4e", 0.0514, 0.2289, 0.125], ["U", "4e", 0.3997, 0.5655, 0.7285], ["B", "4e", 0.2794, 0.6476, 0.2001], ["O", "4e", 0.147, 0.7435, 0.67], ["O", "4e", 0.1617, 0.05, 0.1791], ["O", "4e", 0.3472, 0.5856, 0.0477], ["O", "4e", 0.3517, 0.1759, 0.7143], ["O", "4e", 0.3588, 0.5903, 0.3863]], "relaxed_in": "r²SCAN", "starting_structure": "a measured one from the Crystallography Open Database"}, "ground_state": {"method": "r²SCAN", "program": "dft", "energy_above_hull_meV_per_atom": 0, "magnetic_order": "none"}, "notes_on_the_results": {"notes": ["The crystal is so anisotropic that its polycrystal's shear modulus, and what follows from that, is only a rough guide."]}, "run_times": {"this_property": ["r²SCAN relaxation in a fixed cell for the elastic constants, 9 runs (32 atoms, 48 k-points): from 15 s (3 steps) to 99 s (6 steps) on 16 vCPUs, summing to 5.7 min."]}}